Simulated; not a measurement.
{"formula": "Se2Cl2", "space_group": "P2_1/c", "property": "orbital make-up of the electronic states", "method": {"name": "r²SCAN+rVV10, with Löwdin's projections of the states", "program": "our DFT code", "known_error": "In our tests on 61 crystals, our DFT code and VASP agreed within 0.05 eV on a centre and 1 point on a share nine times in ten, but another choice of orbitals often changes a share by 10 to 60% of itself, and typically moves a centre by 0.1 eV, or by 0.3 for an early metal's d and 0.7 for a metal's p."}, "notes": ["Our DFT code projects the states on free atoms' orbitals, made orthogonal by Löwdin's method, and our own script averages over energy, so counts and shares are approximate.", "A shell's centre is the mean energy of the middle 80% of its filled states, over all its element's atoms, and its marks are the means around their 10% and 90% points. Its count includes its share of the bonds, so a formally empty shell has one too.", "Energies are from the valence-band top, and states are counted down to −17 eV. A shell may have gaps between its marks, so its centre is a mean and needn't be a level. Weight in a distant band can pull a mark far out, and the centre too.", "The shares of the highest filled and the lowest empty state are means over any states that are degenerate with them. Those within 0.3 eV can differ, since a flatter band nearby can outweigh that state.", "The rest of the states lies in shells that aren't named, such as most elements' outer s, or in no orbital, as between the atoms.", "These states are calculated without spin–orbit coupling, which would split Se 4p.", "The remaining notes are on the crystal's structure and ground state.", "In a crystal of molecules, the gap in r²SCAN+rVV10 was typically 35 to 45% narrower than by G₀W₀ in our tests."], "structure": {"cell": {"a": 7.07, "b": 13.672, "c": 4.781, "beta": 95.64}, "sites": [["Se", "4e", 0.0996, 0.1418, 0.4204], ["Se", "4e", 0.2963, 0.0477, 0.6937], ["Cl", "4e", 0.169, 0.6461, 0.8629], ["Cl", "4e", 0.4474, 0.1498, 0.0121]], "relaxed_in": "r²SCAN+rVV10", "starting_structure": "a measured one from the Crystallography Open Database"}, "values": {"filled_shells": {"Se 4p": {"electrons_per_atom": 3.8, "centre_eV": null, "lower_mark_eV": null, "upper_mark_eV": -0.3}, "Cl 3p": {"electrons_per_atom": 5.3, "centre_eV": -2.78, "lower_mark_eV": -5.1, "upper_mark_eV": -0.8}}, "shares_within_0.3_eV_of_the_valence_band_top_percent": {"Se 4p": 66, "Cl 3p": 32, "the rest": 2}, "shares_within_0.3_eV_of_the_conduction_band_bottom_percent": {"Se 4p": 61, "Cl 3p": 29, "the rest": 10}, "shares_of_the_highest_filled_state_percent": {"Se 4p": 63, "Cl 3p": 35, "the rest": 2}, "shares_of_the_lowest_empty_state_percent": {"Se 4p": 59, "Cl 3p": 30, "the rest": 11}}, "ground_state": {"method": "r²SCAN+rVV10", "program": "our DFT code", "energy_above_hull_meV_per_atom": 41, "magnetic_order": "none"}, "notes_on_the_results": {"notes": ["Part of Se 4p lies far down, among the s bands, which pull its lower mark down to −8.2 eV, and can pull its centre too, which comes out at −2.92 eV, so neither is given as a value."]}, "run_times": {"this_property": ["Our DFT code, r²SCAN+rVV10 single point with density of states (16 atoms, 72 k-points, 384-point k-mesh for the density of states): 45 s on 16 vCPUs (AMD EPYC)."]}}